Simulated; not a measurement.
{"formula": "Mg2CdZnO4", "space_group": "I-42m", "property": "point defect", "of": {"defect": "Li on Mg's site"}, "method": {"name": "r²SCAN supercell at one k-point, searched from several starting structures in PBEsol, relaxed in VASP, given its energies by single points in our DFT code, corrected for its size, and set against HSE06's band edges", "program": "VASP 6.6.1 for the supercells' structures, with our DFT code for their energies, our DFT code for the band edges and the permittivity, and pydefect 0.10.1 for the correction", "known_error": "Twenty-four acceptors' levels were 0.26 eV from measured ones on average, and mostly too deep, and localised holes were up to 0.8 eV too deep; formation energies were 0.5 eV off for Schottky and Frenkel pairs, nearly all in halides, and a like calculation of neutral oxygen vacancies was 0.8 eV off. All those tests but the oxygen vacancies' had VASP's energies for the supercells, and not our DFT code's. The cells weren't relaxed again in our DFT code, which would usually change the energies only slightly. A capture's relaxation and emission peak are more sensitive to that."}, "notes": ["Charges from +1 to −1 were calculated, in a supercell of 80 atoms whose images lie 10.4 Å apart. There, at one mean-value k-point, away from Γ, VASP relaxed ten defect structures with PBEsol, and then, with r²SCAN, the best at each charge that the defect held. A relaxation stops, often at its first step in the second functional, once it is predicted to gain under 4 meV more in the first or 8 meV in the second, and that gain is counted. One that runs out of steps may have up to 50 meV left. The size correction (after Kumagai and Oba) uses a static permittivity of 7.2 to 7.5 by axis.", "The remaining notes are on the crystal's structure and ground state.", "The gap of an oxide of Zn, Cd, In or tetravalent Sn in r²SCAN is often half the real one."], "caution": "Some of these results are doubtful; see the notes after them.", "values": {"host_band_gap_eV": 2.99, "stable_charges": [0, -1], "further_charges_may_be_stable": true, "transition_levels": [{"charges": "0/-1", "above_valence_band_eV": 1.06, "below_conduction_band_eV": 1.93, "kind": "hole localised at the defect"}], "formation_energy_with_fermi_level_at_valence_band_top_eV": {"+1": null, "0": 1.44, "-1": 2.5}, "formation_energy_with_fermi_level_in_mid_gap_eV": 1.0, "growth_for_these_energies": {"favours_the_defect": "most", "chemical_potentials_from_elements_at_0_K_eV": {"Li": -2.47, "Mg": -4.85}, "in_equilibrium_with": ["the phases into which the crystal would decompose, in its place", "O₂ gas at 1000 K and 1 bar", "solid MgO from the Materials Project", "solid ZnO from the Materials Project", "solid Li₁₀Zn₄O₉ from the Materials Project"]}, "unpaired_electrons": {"0": 1, "-1": 0}, "capture_of_a_carrier": {"charge_before": 0, "captures": "electron", "zero_phonon_line_eV": 1.93, "relaxation_energy_eV": 0.84, "mean_phonon_energy_meV": 49, "huang_rhys_factor": 17.2, "classical_barrier_to_nonradiative_capture_eV": 0.35, "emission_peak_if_radiative_eV": 1.09, "emission_width_at_300_K_eV": 0.56}}, "structure": {"cell": {"a": 4.707, "c": 9.241}, "sites": [["Mg", "4d", 0, 0.5, 0.25], ["Cd", "2a", 0, 0, 0], ["Zn", "2b", 0, 0, 0.5], ["O", "8i", 0.2304, 0.2304, 0.3649]], "relaxed_in": "r²SCAN", "starting_structure": "a calculated one from the Alexandria database"}, "ground_state": {"method": "r²SCAN", "program": "our DFT code", "energy_above_hull_meV_per_atom": 99, "magnetic_order": "none"}, "notes_on_the_results": {"notes": ["Aligned by the mean electrostatic potential, HSE06's valence-band top lies 0.83 eV below r²SCAN's, and its conduction-band bottom 0.26 eV above r²SCAN's, whose gap is 1.90 eV with the supercell's settings. Unless it is said below, a deep level stays put while those edges move, so its depth changes by that edge's shift.", "The formation energies and levels are from single points in our DFT code with r²SCAN, at the same k-point, on the structures that VASP relaxed: the perfect cell's and the defect's at charges of +1, 0 and −1, and also as the trapped hole distorts it. The elements' energies are our DFT code's too, as the chemical potentials are. The structures, the spins, the orbitals that decide which states count and the relaxation that follows a capture are VASP's. So are r²SCAN's own gap and band edges above.", "At the level (0/−1) the hole is localised on a single O (one with 1 Cd, 1 Li, 1 Mg and 1 Zn neighbours). Its energy is taken from the orbital that it empties, in the distorted cell with that orbital filled, since r²SCAN would spread it out, and moves with the valence-band top from r²SCAN to HSE06. It isn't known whether the defect can turn positive, since no starting structure put a second hole into the first one's distortion.", "At a charge of −1, it has 4 O at 1.98 to 2.02 Å, where Mg had 4 O at 1.98 Å. At a charge of 0 the defect has the localised hole. 69% of its orbital is on one O, with 9% on one Zn and 7% on another O nearby. The first O's bond to Zn, of 1.94 Å, lengthens by 0.01 Å, its bond to Mg, of 1.95 Å, lengthens by 0.05 Å, its bond to Li, of 1.98 Å, lengthens by 0.61 Å, and its bond to Cd, of 2.15 Å, lengthens by 0.06 Å. The O moves 0.34 Å relative to those neighbours.", "At a charge of +1 it or the atoms near it can rearrange, but the best such structure that was found didn't come out stable: it has 4 O at 1.87 to 2.04 Å, where Mg had 4 O at 1.98 Å, and lies 0.4 Å off the site, and one O atom has moved 1.1 Å off its site, and two O have formed a bond of 1.53 Å.", "These energies put the crystal 99 meV per atom above its competing phases of other formulas, so it is taken as level with them, which narrows the chemical potentials' range or fixes them.", "At a charge of 0 the defect can capture an electron from the conduction-band bottom, which frees 1.93 eV. The atoms then move, by 2.6 amu^½ Å in mass-weighted distance, and give 0.84 eV to phonons, so the emission peaks at 1.09 eV. Of that relaxation, 0.26 eV is the correction for the cell's size, mostly for the ions' polarisation beyond it. The motion and its forces are only those within the cell. By the forces that set off that motion, the phonons' mean energy is 49 meV, and so the Huang–Rhys factor is 17. That makes the band 0.48 eV wide at half its height in the cold, and 0.56 eV at 300 K. The two states' parabolas cross 0.35 eV up, which is the classical barrier to capture without light. Any error in HSE06's gap passes into these energies. Stiff modes rule the phonons' mean energy, so the Huang–Rhys factor is a lower bound. In our tests in GaN, this method's emission peaks were 0.15 to 0.9 eV too low.", "Whether the perfect crystal traps a hole as deeply isn't known.", "O₂ is taken as no richer than at 1000 K and 1 bar, and all else is at 0 K. With the Fermi level less than 0.49 eV below the conduction-band bottom its energy is below zero, so it would form until it had pushed the Fermi level back. No growth is in equilibrium with so unstable a crystal. Its own atoms' chemical potentials are on average 0.10 eV higher than those that are used, and one element's may be many times that, which would shift the formation energies, but not the levels.", "Only the nearest neighbours are listed, so longer bonds may be left out. HSE06 often makes so wide a gap too narrow, by a few tenths of an eV or, in the widest, by over 2 eV, so levels may lie further from one edge or both than is given, and one just inside the true gap may be missed. The edges' error also passes into the formation energies of charged states, and of those with a shallow or localised carrier.", "With two or more holes, this defect may have a lower structure than the search found, since two O atoms can then bond, and not every pair was tried. So the values that this is likeliest to change aren't given, and the others are for the structures that were found."]}, "run_times": {"this_property": ["Our DFT code, r²SCAN single point, 6 runs: from 4 s (8 atoms, 5×5×5 k-mesh) to 64 s (80 atoms, 1 k-point, spin-polarised) on 4 vCPUs, summing to 3.5 min.", "Our DFT code, HSE06 single point with band energies (8 atoms, 5×5×5 k-mesh, bands at 1 k-point): 26 s on 16 vCPUs (Intel Xeon).", "Our DFT code, r²SCAN single point with band energies (8 atoms, 6×6×6 k-mesh, bands at 4 k-points): 7 s on 4 vCPUs (Intel Xeon).", "Our DFT code, r²SCAN DFPT Γ-point phonons, permittivity and Born charges with their ground state (8 atoms, 128 k-points, further k-points of its own for the field's response): 39 s on 4 vCPUs (AMD EPYC).", "pydefect, finite-size charge corrections, 13 runs: 2 to 3 s each on 4 vCPUs, summing to 29 s.", "Our DFT code, r²SCAN single point with band energies (8 atoms, 6×6×6 k-mesh, bands at 20 k-points): 16 s on 4 vCPUs (Intel Xeon).", "Its runs, timed or not, include those on the perfect crystal, and any on an element, but not those behind its hull of competing phases."]}}